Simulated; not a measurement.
{"formula": "La2Ni2SbAs", "space_group": "P-6m2", "property": "Bader charges", "method": {"name": "r²SCAN, with Bader's analysis of the density", "program": "our DFT code", "known_error": "In our tests on over 100 crystals, our DFT code's and VASP's mean charges of an element differed by 0.01 e in the median, and by about 0.3 e at most, in perchlorates, where our DFT code's match a calculation with all the electrons."}, "notes": ["Sites are numbered by element in the order of the structure's list, and are given only where an element's atoms differ by 0.05 e or more.", "A Bader charge is not an oxidation state: in a salt it's usually smaller, and in an alloy it also counts how the atoms share the space.", "Our own script averages the atoms' charges, and gives any maximum of the density on a bond between two like atoms of a non-metal or metalloid to those atoms.", "Electrons between the atoms, as in an electride, count as an atom's unless the density has a maximum there.", "The values leave out spin–orbit coupling."], "structure": {"cell": {"a": 4.272, "c": 8.443}, "sites": [["La", "2g", 0, 0, 0.2369], ["Ni", "1c", "1/3", "2/3", 0], ["Ni", "1f", "2/3", "1/3", 0.5], ["Sb", "1d", "1/3", "2/3", 0.5], ["As", "1e", "2/3", "1/3", 0]], "relaxed_in": "r²SCAN", "starting_structure": "a calculated one from the Open Quantum Materials Database"}, "values": {"mean_charges_e": {"La": 1.55, "Ni": -0.49, "Sb": -0.91, "As": -1.22}, "charges_of_unlike_sites_e": {"Ni1": -0.4, "Ni2": -0.58}, "mean_basin_volumes_Å3": {"La": 22.2, "Ni": 17.6, "Sb": 28.8, "As": 25.1}}, "ground_state": {"method": "r²SCAN", "program": "our DFT code", "energy_above_hull_meV_per_atom": 71, "magnetic_order": "none"}, "run_times": {"this_property": ["Our DFT code, r²SCAN single point with Bader charges (6 atoms, 864 k-points): 32 s on 4 vCPUs (AMD EPYC)."]}}